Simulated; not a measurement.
{"formula": "BaNi2As2", "space_group": "I4/mmm", "property": "orbital make-up of the electronic states", "method": {"name": "r²SCAN, with Löwdin's projections of the states", "program": "our DFT code", "known_error": "In our tests on 61 crystals, our DFT code and VASP agreed within 0.05 eV on a centre and 1 point on a share nine times in ten, but another choice of orbitals often changes a share by 10 to 60% of itself, and typically moves a centre by 0.1 eV, or by 0.3 for an early metal's d and 0.7 for a metal's p."}, "notes": ["Our DFT code projects the states on free atoms' orbitals, made orthogonal by Löwdin's method, and our own script averages over energy, so counts and shares are approximate.", "A shell's centre is the mean energy of the middle 80% of its filled states, over all its element's atoms, and its marks are the means around their 10% and 90% points. Its count includes its share of the bonds, so a formally empty shell has one too.", "Energies are from the Fermi level, and states are counted down to −12 eV, or −17 for Ba 5p, As 4s and As 4p. A shell may have gaps between its marks, so its centre is a mean and needn't be a level. Weight in a distant band can pull a mark far out, and the centre too.", "Densities of states are of both spins, and are converged to about 5%, except beside narrow peaks and in dips. Those at the Fermi level are averaged over about 0.1 eV, so beside a steep edge they take in its tail.", "The rest of the states lies in shells that aren't named, such as most elements' outer s, or in no orbital, as between the atoms. Most metals' empty p shells aren't projected on, so their neighbours' counts and shares take in part of that weight.", "The empty d shell of Ba is projected on for the shares, and not for the counts.", "The d shell of Ba is wide enough to take in part of the neighbours' states, so its weight at the Fermi level can be too high.", "These states are calculated without spin–orbit coupling, which would split Ba 5p."], "structure": {"cell": {"a": 4.089, "c": 12}, "sites": [["Ba", "2a", 0, 0, 0], ["Ni", "4d", 0, 0.5, 0.25], ["As", "4e", 0, 0, 0.3444]], "relaxed_in": "r²SCAN", "starting_structure": "a calculated one from the Materials Project"}, "values": {"filled_shells": {"Ba 5p": {"electrons_per_atom": 6.0, "centre_eV": -13.87, "lower_mark_eV": -14.3, "upper_mark_eV": -12.9}, "Ni 3d": {"electrons_per_atom": 8.9, "centre_eV": -2.14, "lower_mark_eV": -3.9, "upper_mark_eV": -0.8}, "As 4s": {"electrons_per_atom": 1.7, "centre_eV": -11.54, "lower_mark_eV": -12.8, "upper_mark_eV": -8.1}, "As 4p": {"electrons_per_atom": 4.1, "centre_eV": -3.71, "lower_mark_eV": -5.4, "upper_mark_eV": -0.8}}, "states_at_the_fermi_level_per_eV_per_atom": 0.7, "mean_states_per_eV_per_atom_in_ranges_from_the_fermi_level": {"−1.5 to 0 eV": 0.73, "−0.3 to 0 eV": 0.74, "0 to 0.3 eV": 0.71, "0 to 1.5 eV": 0.48}, "shares_at_the_fermi_level_percent": {"Ni 3d": 47, "As 4p": 31, "Ba 5d": 15, "As 4s": 2, "the rest": 5}, "states_at_the_fermi_level_per_eV_per_atom_of_its_element": {"Ba 5d": 0.53, "Ni 3d": 0.82, "As 4s": 0.03, "As 4p": 0.54}}, "ground_state": {"method": "r²SCAN", "program": "our DFT code", "energy_above_hull_meV_per_atom": 0, "magnetic_order": "none"}, "notes_on_the_results": {"notes": ["Within 1.5 eV of the Fermi level the density of states, per eV and atom and averaged over about 0.1 eV, is highest (1.44) at the lower end of that range. Within 1.5 eV of the Fermi level it is lowest (0.27) at +1.30 eV.", "The remaining notes are on the crystal's structure and ground state.", "The crystal's relaxation began in space group C2/m with 5 atoms in the primitive cell, and ended within 0.03 Å of the higher symmetry of space group I4/mmm."]}, "run_times": {"this_property": ["Our DFT code, r²SCAN single point with density of states, 2 runs (5 atoms, 9×9×9 k-mesh, 17×17×17 k-mesh for the density of states): 31 to 34 s each on 4 vCPUs (AMD EPYC).", "Of these, the runs added for the analysis of the shells used 2.1 vCPU-minutes.", "Of these, the runs added for the analysis of the Fermi level used 2.3 vCPU-minutes."]}}